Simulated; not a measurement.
{"formula": "ZrVRu", "space_group": "Imma", "property": "plasma frequency and Fermi velocity", "method": {"name": "r²SCAN", "program": "The DFT code and BoltzTraP2 26.3.1", "known_error": "In our tests on 28 metals, its plasma frequencies missed the measured ones by 13% in the median and were mostly too high, most of all in the magnets Fe and FeSn, at 1.7 and 2.6 times the measured."}, "notes": ["BoltzTraP2 interpolated the bands from 865 irreducible k-points. The sums over the Fermi surface are at 300 K, without spin–orbit coupling. The plasma frequency is Drude's, unscreened. All electrons are taken to have one mean free path λ, which isn't calculated. Correlations that make electrons heavier are left out."], "structure": {"cell": {"a": 5.123, "b": 5.481, "c": 6.972}, "sites": [["Zr", "4e", 0, 0.25, 0.6287], ["V", "4c", 0.25, 0.25, 0.25], ["Ru", "4a", 0, 0, 0]], "relaxed_in": "r²SCAN", "starting_structure": "a calculated one from the Alexandria database"}, "values": {"plasma_frequency_eV": 3.97, "rms_fermi_velocity_1e5_m_per_s": 3.62, "resistivity_times_mean_free_path_1e-16_ohm_m2": 11.6, "lowest_plasma_frequency_eV": 3.72, "highest_plasma_frequency_eV": 4.34, "resistivity_times_mean_free_path_along_best_axis_1e-16_ohm_m2": 10.1, "resistivity_times_mean_free_path_along_worst_axis_1e-16_ohm_m2": 12.9}, "ground_state": {"method": "r²SCAN", "program": "dft", "energy_above_hull_meV_per_atom": 55, "magnetic_order": "none"}, "notes_on_the_results": {"notes": ["The plasma frequency is 4.34 eV along a, 3.84 along c and 3.72 along b, with a root mean square of 3.97. On their own k-mesh, these sums have 0.75 states per eV and atom at the Fermi level.", "The resistivity times λ is 10.1 × 10⁻¹⁶ Ω m² along a, 12.3 along b and 12.9 along c, with a harmonic mean of 11.6."]}, "run_times": {"this_property": ["r²SCAN single point with band energies (6 atoms, 8×8×8 k-mesh, bands at 125 k-points): 17 s on 4 vCPUs (AMD EPYC).", "r²SCAN single point with band energies, 4 runs (6 atoms, 8×8×8 k-mesh): from 7 s (bands at 343 k-points) to 12 s (bands at 865 k-points) on 16 vCPUs (AMD EPYC), summing to 36 s.", "BoltzTraP2, band interpolation and Boltzmann transport, 3 runs (6 atoms, 7 bands): from 4 s (125 irreducible k-points) to 10 s (865 irreducible k-points) on 4 vCPUs (Intel Xeon), summing to 19 s.", "Together these used 12 vCPU-minutes."]}}